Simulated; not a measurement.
{"formula": "Ba2MgMoO6", "space_group": "Fm-3m", "property": "point defect", "of": {"defect": "O vacancy"}, "method": {"name": "r²SCAN supercell at one k-point, searched from several starting structures in PBEsol, corrected for its size, and set against HSE06's band edges", "program": "VASP 6.6.1, with our DFT code for the band edges and the permittivity, and pydefect 0.10.1 for the correction", "known_error": "Seven anion vacancies' levels were 0.6 eV from measured ones on average; formation energies were 0.5 eV off for Schottky and Frenkel pairs, nearly all in halides, and a like calculation of neutral oxygen vacancies was 0.8 eV off."}, "notes": ["Charges from +2 to 0 were calculated, in a supercell of 60 atoms whose images lie 9.9 Å apart. There, at one mean-value k-point, away from Γ, VASP relaxed six defect structures with PBEsol, and then, with r²SCAN, the best at each charge that the defect held. A relaxation stops, often at its first step in the second functional, once it is predicted to gain under 4 meV more in the first or 8 meV in the second, and that gain is counted. One that runs out of steps may have up to 50 meV left. The size correction (after Kumagai and Oba) uses a static permittivity of 23.", "In such a compound of Mo, HSE06's gap may be too wide as well as too narrow, and the levels' depths err with it. The edges' error also passes into the formation energies of charged states, and of those with a shallow or localised carrier.", "The remaining notes are on the crystal's structure and ground state.", "The gap in r²SCAN is typically 20 to 30% too narrow, by our tests."], "caution": "Some of these results are doubtful; see the notes after them.", "structure": {"cell": {"a": 8.098}, "sites": [["Ba", "8c", 0.25, 0.25, 0.25], ["Mg", "4a", 0, 0, 0], ["Mo", "4b", 0.5, 0.5, 0.5], ["O", "24e", 0.2618, 0, 0]], "relaxed_in": "r²SCAN", "starting_structure": "a calculated one from the Materials Cloud three-dimensional crystals database, as copied in the data set Massive Atomic Diversity"}, "values": {"host_band_gap_eV": 3.46, "stable_charges": [2, 1, 0], "further_charges_may_be_stable": true, "transition_levels": [{"charges": "+2/+1", "above_valence_band_eV": 2.48, "below_conduction_band_eV": 0.98, "kind": "electron localised at the defect"}, {"charges": "+1/0", "above_valence_band_eV": null, "below_conduction_band_eV": null}], "formation_energy_with_fermi_level_at_valence_band_top_eV": {"+2": -4.91, "+1": -2.43, "0": null}, "formation_energy_with_fermi_level_in_mid_gap_eV": -1.45, "growth_for_these_energies": {"favours_the_defect": "most", "chemical_potentials_from_elements_at_0_K_eV": {"O": -3.98}, "in_equilibrium_with": ["elemental Mo", "solid MgO from the Materials Project", "solid BaO from the Materials Project"]}, "opposite_growth": {"chemical_potentials_from_elements_at_0_K_eV": {"O": -1.1}, "in_equilibrium_with": ["O₂ gas at 1000 K and 1 bar"], "adds_to_formation_energy_eV": 2.88}, "unpaired_electrons": {"+2": 0, "+1": 1}, "capture_of_a_carrier": {"charge_before": 1, "captures": "hole", "zero_phonon_line_eV": 2.48, "relaxation_energy_eV": 0.91, "mean_phonon_energy_meV": 72, "huang_rhys_factor": 12.8, "classical_barrier_to_nonradiative_capture_eV": 0.67, "emission_peak_if_radiative_eV": 1.57, "emission_width_at_300_K_eV": 0.64}}, "ground_state": {"method": "r²SCAN", "program": "our DFT code", "energy_above_hull_meV_per_atom": 0, "magnetic_order": "none"}, "notes_on_the_results": {"notes": ["Aligned by the mean electrostatic potential, HSE06's valence-band top lies 0.75 eV below r²SCAN's, and its conduction-band bottom 0.24 eV above r²SCAN's, whose gap is 2.47 eV with the supercell's settings. Unless it is said below, a deep level stays put while those edges move, so its depth changes by that edge's shift.", "At the level (+2/+1) the electron is localised on a single Mo (one with 5 O neighbours). Its energy is taken from the orbital that it fills, in the distorted cell with that orbital empty, since r²SCAN would spread it out, and moves with the conduction-band bottom from r²SCAN to HSE06. The level (+1/0) isn't given: a further electron may well be held like the one before it, but this method can't show how deeply. It isn't known whether the defect can turn negative.", "At a charge of +2, its nearest Mo (at first 1.93 Å away) moves about 0.25 Å outwards, and its nearest Mg (at first 2.12 Å away) moves about 0.2 Å outwards. At a charge of +1 the defect has the localised electron. 67% of its orbital is on one Mo, with 27% in all on three O nearby. The Mo's 5 bonds to O, of 1.77 to 1.88 Å, lengthen by between 0.00 and 0.11 Å.", "At a charge of +1 the defect can capture a hole from the valence-band top, which frees 2.48 eV. The atoms then move, by 2.3 amu^½ Å in mass-weighted distance, and give 0.91 eV to phonons, so the emission peaks at 1.57 eV. Of that relaxation, 0.29 eV is the correction for the cell's size, mostly for the ions' polarisation beyond it. The motion and its forces are only those within the cell. By the forces that set off that motion, the phonons' mean energy is 72 meV, and so the Huang–Rhys factor is 13. That makes the band 0.60 eV wide at half its height in the cold, and 0.64 eV at 300 K. The two states' parabolas cross 0.67 eV up, which is the classical barrier to capture without light. Any error in HSE06's gap passes into these energies. Stiff modes rule the phonons' mean energy, so the Huang–Rhys factor is a lower bound. The hole is taken from its band's edge, though by this method it first traps itself in this crystal, by 0.47 eV, which would lower the zero-phonon line by as much. In our tests in GaN, this method's emission peaks were 0.15 to 0.9 eV too low.", "By this method an electron also traps itself in the perfect crystal, by 0.27 eV, so no more than the rest of its depth binds it to the defect.", "These numbers aren't settled, and are only for information. With the Fermi level at the valence-band top, the formation energy came out at 1.00 eV or less at a charge of 0. A bound isn't a run's energy, but that of the next charge with a weakly bound carrier added.", "O₂ is taken as no richer than at 1000 K and 1 bar, and all else is at 0 K. With the Fermi level less than 2.45 eV above the valence-band top its energy is below zero, so it would form until it had pushed the Fermi level back."]}, "run_times": {"this_property": ["Our DFT code, r²SCAN single point (10 atoms, 4×4×4 k-mesh): 5 s on 4 vCPUs (AMD EPYC).", "Our DFT code, HSE06 single point (10 atoms, 4×4×4 k-mesh): 8 s on 16 vCPUs (AMD EPYC).", "Our DFT code, r²SCAN single point with band energies (10 atoms, 5×5×5 k-mesh, bands at 4 k-points): 6 s on 4 vCPUs (Intel Xeon).", "Our DFT code, r²SCAN DFPT Γ-point phonons, permittivity and Born charges with their ground state (10 atoms, 5×5×5 k-mesh, further k-points of its own for the field's response): 22 s on 16 vCPUs (Intel Xeon).", "pydefect, finite-size charge corrections, 7 runs: 2 to 5 s each on 4 vCPUs, summing to 25 s.", "Its runs, timed or not, include those on the perfect crystal, and any on an element, but not those behind its hull of competing phases."]}}